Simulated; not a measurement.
{"property": "binding energies and charge levels of a defect pair", "host": "wurtzite GaN", "formula": "GaN", "space_group": "P6_3mc", "defect": "Si on a site of Ga next to Si on a site of Ga", "symbol": "Si_Ga–Si_Ga", "method": "The defects' values and the gaps are calculated by DFT, and not measured. The main ones are the hybrid HSE06's, with r²SCAN's beside them where those were obtained. The program is the DFT code, a plane-wave PAW code, at 420 eV, with one mean-value k-point in each supercell. In every functional the cell is held at r²SCAN's lattice, and the host's sites and the distances between them are r²SCAN's. At each charge r²SCAN relaxed many starts in the small cell (sites, bonds made or broken, spins and random moves), and the best of those in the main cell. HSE06 then relaxed the best few at the charges that might be stable, with further starts where a carrier might settle on one atom. Charged cells have Kumagai and Oba's correction (Phys. Rev. B 89, 195205), by our own code, with the static permittivity. Band edges are the perfect crystal's in the same functional, a hybrid's from a coarse mesh plus r²SCAN's change to a fine one, and they aren't shifted to the measured gap. As a check of the size, r²SCAN's lowest structures were relaxed again in the large cell. There is no spin–orbit coupling, dispersion term or vibrational energy. Each run's spin is collinear and fixed. Open shells with no net spin were tried only on dangling bonds in a covalent crystal, or where some moments had turned over by themselves. Holes on separate anions were mostly tried only with parallel spins, so their net spin is undecided.", "known_error": "Against 60 measured levels of pairs, most of them in Si and none a deep one in an oxide, this method's HSE06 missed by 0.09 eV on average and by at most 0.42, so close levels or spins may be in the wrong order, and 14 of the 60 came out metastable or at or beyond a band's edge. Against 18 measured binding energies HSE06 missed by 0.21 eV on average and by at most 0.74, nearly always binding too strongly. Other functionals' values weren't checked against measurements. Levels in wide-gap oxides and nitrides are probably less sure, since they move with the share of exact exchange. The large cell moved about 95% of r²SCAN's levels and bindings by 0.09 eV or less, though it tends to move a layered host's further. Searching 61 defects again, with three times the random moves, found a lower state in HSE06 for 5 of them, by 0.2 to 0.5 eV, and at 7 of 183 stable charges.", "definitions": "The two parts are nearest neighbours of their kinds of site, and an interstitial lies beside its partner or on an atom beside it. A binding energy is the separate parts' energy less the pair's, so it's positive where they attract. At a fixed charge the parts share it in the cheapest way that their counted states allow, which may leave a hole (h⁺) or an electron (e⁻) to the crystal. At a given Fermi level each has its own stable charge, and electrons come and go at that level. A neutral defect is the lowest of its neutral state and its charged ones with their carriers given to the crystal, at the band's edge or self-trapped. Each charge has the lowest sites, shape and spin that were found for it, so a level may join states on unlike sites. Levels are thermodynamic. Stable charges, structures and unlabelled values are HSE06's. A level at or just beyond an edge is of a localised state, and may lie inside the real gap, above all where HSE06's is too narrow. Another functional's values are for the same charges, from its own valence band, and may lie outside its own gap. They're left out where no such state was obtained in it, or its lowest isn't counted. A state isn't counted if a carrier has over 30% of its weight spread on the far half of the atoms, so shallow, hydrogen-like levels are missing, and such a donor or acceptor shows as charged across the gap. Nor is one in which the host breaks down at an extreme charge, by joining its anions with more holes than the parts bring or by further atoms leaving their sites, though most that have a milder charge's shape do count, as do most pairs with v_O at +2. Such states weren't searched in full. A state's energy is its cell's less the perfect cell's, with its electrons exchanged at the valence band's top and no reservoir for its atoms. Its nearest atoms are in Å from its middle. An atom's moment is the spin in its share of the cell, which can be a neighbour's dangling bond's. A small v is a vacancy.", "notes_with_values_in_HSE06_unless_they_name_another_method": [], "band_gap_eV": {"HSE06": 3.2, "r2SCAN": 2.35}, "binding_energies": {"at_fixed_charge": [{"reaction": "Si_Ga(+1) + Si_Ga(+1) → Si_Ga–Si_Ga(+2)", "binding_eV": {"HSE06": -0.59, "r2SCAN": -0.58, "r2SCAN_in_the_large_cell": -0.57}}], "by_fermi_level_in_HSE06": [{"fermi_level": "the valence band's top", "reaction": "Si_Ga(+1) + Si_Ga(+1) → Si_Ga–Si_Ga(+2)", "binding_eV": {"HSE06": -0.59}}, {"fermi_level": "mid-gap", "reaction": "Si_Ga(+1) + Si_Ga(+1) → Si_Ga–Si_Ga(+2)", "binding_eV": {"HSE06": -0.59}}, {"fermi_level": "the conduction band's bottom", "reaction": "Si_Ga(+1) + Si_Ga(+1) → Si_Ga–Si_Ga(+2)", "binding_eV": {"HSE06": -0.59}}], "between_neutral_defects_in_HSE06": {"binding_eV": {"HSE06": -0.59}, "with_their_carriers_in_the_crystal": ["Si_Ga–Si_Ga(+2)", "Si_Ga(+1)"]}, "further_apart_in_r2SCAN": {"charge": 2, "about": "Some pairings beyond nearest neighbours, on the nearest pair's kinds of site, each relaxed once at its spin, with no search. A negative energy means that it's bound more strongly.", "pairings": [{"sites_apart_Å": 4.5, "energy_above_the_nearest_pair_eV": {"r2SCAN": -0.3}}, {"sites_apart_Å": 4.5, "energy_above_the_nearest_pair_eV": {"r2SCAN": -0.28}}]}}, "stable_charges_in_HSE06": [2], "charge_transition_levels": [], "parts_alone": {"Si_Ga": {"stable_charges_in_HSE06": [1], "charge_transition_levels": []}}, "states": [{"method": "HSE06", "charge": 2, "stable_for_fermi_levels_eV": [0.0, 3.2], "net_spin_μB": 0, "structure": "One Si lies on a 4-fold site of Ga, with 4 N at 1.77 to 1.84 Å. One Si lies on a 4-fold site of Ga, with 4 N at 1.77 to 1.83 Å. Those two atoms are 3.13 Å apart.", "energy_eV": {"HSE06": 6288.129}, "of_which_Kumagai_Oba_correction_eV": 0.544, "nearest_atoms": ["Si -0.79 0.45 -1.28", "Si 0.79 -0.45 1.28", "N 0.65 -0.38 -1.88", "N 2.23 0.39 0.72", "N 0.78 -2.13 0.72", "N -2.25 -0.37 -1.84", "N -0.81 2.14 -1.84", "N 0.76 -0.44 3.06", "N -0.67 0.39 0.56"]}], "search": {"charges_tried": [0, 1, 2, 3, 4], "r2SCAN_relaxations_in_the_small_cell": 250, "r2SCAN_relaxations_in_the_main_cell": 9, "HSE06_relaxations": 1}, "host_crystal": {"lattice": "relaxed in r²SCAN", "primitive_cell_Å": ["3.1830 0.0000 0.0000", "-1.5915 2.7566 0.0000", "0.0000 0.0000 5.1833"], "atoms_Å": ["Ga 0.0000 1.8377 0.0001", "Ga 1.5915 0.9189 2.5917", "N 0.0000 1.8377 1.9530", "N 1.5915 0.9189 4.5447"], "static_permittivity_in_r2SCAN_xx_yy_zz": [9.6, 9.6, 10.6], "supercells": {"small": {"atoms": 72, "nearest_image_Å": 9.9}, "main": {"atoms": 156, "nearest_image_Å": 12.6, "matrix": [[3, -1, 1], [-2, -3, 2], [1, -2, -2]], "k_point": [0.23, 0.27, 0.25]}, "large": {"atoms": 312, "nearest_image_Å": 16.4}}}, "run_times": ["search of many r²SCAN relaxations, four at a time, in the small cell, 7 runs (72 atoms): 508 to 1,308 s each on 16 vCPUs (AMD EPYC).", "r²SCAN relaxation, in the main cell, 14 runs: 49 to 220 s each on 8 vCPUs (AMD EPYC, Intel Xeon).", "HSE06 band edges, in the primitive cell (4 atoms): 11 s on 32 vCPUs (AMD EPYC).", "r²SCAN band edges, in the primitive cell, 2 runs (4 atoms): 6 to 9 s each on 32 vCPUs (AMD EPYC).", "HSE06 relaxation, in the main cell, 2 runs: 6 s each on one H100.", "r²SCAN relaxation, in the large cell: 58 s on 32 vCPUs (AMD EPYC).", "r²SCAN relaxation, in the large cell: 6 s on one H100."]}